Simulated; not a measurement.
{"formula": "TiIr", "space_group": "P4/mmm", "property": "core-level shift in X-ray photoemission", "of": {"line": "Ti 2p", "reference": "titanium, in space group 194"}, "method": {"name": "r²SCAN without spin–orbit coupling, with a core electron lifted to the Fermi level on one atom in a supercell of 32 atoms, and the valence electrons relaxed (ΔSCF). Our own script subtracts the reference crystal's result", "program": "VASP 6.6.1", "known_error": "In our tests on 43 lines of metals it missed the measured shifts by 0.3 eV on average, and Pd's and Pt's in intermetallics were about 0.6 too high."}, "notes": ["A positive shift is a higher binding energy than the reference's. The initial-state part is from the level's depth in the ground state, and the screening part is positive where the hole is screened less well than in the reference. Satellites, vibrations and surfaces are left out.", "The level's depth is from the crystal's own cell, and the screening part from two runs of the supercell with the same settings, with the hole and without. There the hole's atom is a species of its own, and the others may have softer PAW files.", "The reference was calculated at its measured structure.", "The remaining notes are on the crystal's structure and ground state.", "A real form can lie above another if it is made at high pressure or temperature. DFT can also misrank two forms, as r²SCAN puts rutile above anatase, and hcp Co above bcc."], "structure": {"cell": {"a": 2.925, "c": 3.475}, "sites": [["Ti", "1a", 0, 0, 0], ["Ir", "1d", 0.5, 0.5, 0.5]], "relaxed_in": "r²SCAN", "starting_structure": "a measured one from the Crystallography Open Database"}, "values": {"binding_energy_from_the_fermi_level_eV": 454.33, "binding_energy_shift_eV": 0.53, "initial_state_part_eV": 0.58, "screening_part_eV": -0.05, "counted_from": "the Fermi level", "reference_counted_from": "the Fermi level"}, "ground_state": {"method": "r²SCAN", "program": "our DFT code", "energy_above_hull_meV_per_atom": 24, "magnetic_order": "none"}, "notes_on_the_results": {"notes": ["The remaining notes are on the crystal's structure and ground state.", "The crystal lies 24 meV per atom above another structure of this formula, one from OQMD in space group Cmmm."]}, "run_times": {"this_property": ["VASP, r²SCAN ground state with its core levels, 2 runs (2 atoms): 37 s (6,776 k-points) and 44 s (6,656 k-points) on 16 vCPUs.", "VASP, r²SCAN ΔSCF core-level binding energy from a ground state and a core-hole run, 2 runs: 8.3 min (36 atoms, 4×4×4 k-mesh) and 9.1 min (32 atoms, 75 k-points) on 16 vCPUs (AMD EPYC).", "Together these used 5.0 vCPU-hours.", "Its runs, timed or not, include those on its reference."]}}